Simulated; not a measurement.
{"formula": "MgMnPt4Ga2", "space_group": "C2/m", "property": "magnetic ground state among collinear orders", "method": {"name": "r²SCAN", "program": "dft", "known_error": "On metals of V to Ni other than oxides and halides in our tests, it told rightly whether a magnet has a net moment or is an antiferromagnet in 82 of 96, made strong magnets' net moments 14% too large on average, and gave moments to 13 of 22 that have no magnetic order. Its competing phases and elements may have used any of our builds. Put on one zero, their energies agreed within 0.13 meV per atom in nine of ten, but about one magnetic run in fifty ended in another state."}, "notes": ["The moments are spins alone, and a site's is that within a sphere whose radius is about 0.4 of its atom's shortest bond.", "A label such as Pt1 counts that element's sites, in the structure's order.", "The values with spin–orbit coupling rest on a further run, with no atom moved and the spins started along c. All the others leave it out.", "Moments that are too large can reverse the polarisation's sign, as they do in iron.", "In our tests r²SCAN made most magnetic metals' net moments too large, a few by over half. A weak moment can be several times too large, and even a large one may not be real."], "caution": "Some of these results are doubtful; see the notes after them.", "values": {"magnetic_order": "ferromagnetic", "kind_of_order_is_decided_in_this_method": true, "net_moment_μB_per_formula_unit": 4.35, "magnetisation_T": 0.42, "site_moments_μB": {"Mn": 4.01, "Pt1": 0.1, "Pt2": 0.05}, "spin_polarisation_at_fermi_level_percent": -9, "with_spin_orbit": {"sizes_of_spin_moments_μB": {"Mn": 4.0}, "net_spin_moment_μB_per_formula_unit": 4.32}, "without_it_on_the_same_k_points": {"sizes_of_spin_moments_μB": {"Mn": 4.01}, "net_spin_moment_μB_per_formula_unit": 4.34}, "list_of_orders_from_another_structure_or_filling": [{"order": "parallel spins", "energy_meV_per_magnetic_atom": 0}, {"order": "spins opposed in 2/3 of the Mn–Mn pairs at 4.38 Å and 2/3 at 7.60 Å", "energy_meV_per_magnetic_atom": 16.4}, {"order": "spins opposed in 1/3 of the Mn–Mn pairs at 4.38 Å and 1/6 at 7.60 Å", "energy_meV_per_magnetic_atom": 24}, {"order": "spins opposed in 2/3 of the Mn–Mn pairs at 4.38 Å and 1/3 at 7.60 Å", "energy_meV_per_magnetic_atom": 24}]}, "structure": {"cell": {"a": 7.315, "b": 4.567, "c": 7.314, "beta": 102.64}, "sites": [["Mg", "2a", 0, 0, 0], ["Mn", "2d", 0, 0.5, 0.5], ["Pt", "4i", 0.1264, 0, 0.378], ["Pt", "4i", 0.3761, 0, 0.1281], ["Ga", "4i", 0.2524, 0, 0.751]], "relaxed_in": "r²SCAN", "starting_structure": "a calculated one from the Alexandria database"}, "ground_state": {"method": "r²SCAN", "program": "dft", "energy_above_hull_meV_per_atom": 58}, "notes_on_the_results": {"notes": ["By their coarse meshes of k-points, the list's energies can be several meV off.", "The runs in the list of orders had another structure, spin state or filling of the orbitals than the ground state, so their energies don't measure the coupling of its spins.", "The polarisation is averaged over about 0.1 eV, and is negative since it favours the minority spin.", "In a separate calculation of its elastic constants at 0 K, a strain lowered the structure's energy, so it came out mechanically unstable. These values are for it undistorted.", "The crystal's relaxation began in space group R-3m with 8 atoms in the primitive cell, and didn't keep that symmetry.", "This is the lowest state found from five collinear starts. The list's distances and energies, per Mn, are from rougher runs with fewer k-points, on the structure to which parallel spins first relaxed. With the two compared states relaxed and with the full k-points, the best other state lies 13.3 meV per Mn higher. The list leaves out further states, from +29 up.", "Parallel spins gain 227 meV per Mn by a distortion that changes the crystal's symmetry, to which an opposed order led, and the comparison allows for that."]}}